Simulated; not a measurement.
{"formula": "LuAg2", "space_group": "I4/mmm", "property": "relaxed structure and ground state", "method": {"name": "r²SCAN+rVV10", "program": "dft", "in_general": "The crystal is relaxed with density functional theory in a plane-wave PAW code, using r²SCAN+rVV10, with spin. That is r²SCAN, a meta-GGA functional, with the nonlocal rVV10 term for dispersion forces. DFT starts from a learned potential's guess (PET-MAD or PET-OMat) where that lies near the starting structure, and from the starting structure too where the guess goes far. A few collinear magnetic orders are tried wherever a moment survives, and the relaxation keeps the starting symmetry unless such an order lowers it. All this is at 0 K, for perfectly ordered crystals, without zero-point energy, spin–orbit coupling or a Hubbard U."}, "structure": {"cell": {"a": 3.61, "c": 9.07}, "sites": [["Lu", "2a", 0, 0, 0], ["Ag", "4e", 0, 0, 0.3305]], "relaxed_in": "r²SCAN+rVV10", "starting_structure": "a calculated one from the Materials Project", "before_relaxation": {"space_group": "I4/mmm", "cell": {"a": 3.638, "c": 9.055}, "sites": [["Lu", "2a", 0, 0, 0], ["Ag", "4e", 0, 0, 0.3316]]}}, "values": {"volume_Å3_per_atom": 19.7, "density_g_per_cm3": 10.98, "formation_energy_eV_per_atom": -0.316, "cohesive_energy_eV_per_atom": 3.96, "band_gap_eV": 0.0, "magnetic_order": "none"}, "notes_on_the_results": {"notes": ["Relaxed LuAg₂: space group I4/mmm, 3 atoms in the primitive cell, 19.70 Å³ per atom, 10.98 g/cm³", "Neighbours: Lu has 10 Ag (8 at 2.98 and 2 at 3.00 Å) and 4 Lu at 3.61 Å. Ag has 5 Ag (4 at 2.94 and 1 at 3.08 Å) and 5 Lu (4 at 2.98 and 1 at 3.00 Å).", "Formation energy: −0.316 eV per atom, from hcp Lu (space group P6_3/mmc, ferromagnetic in r²SCAN+rVV10, unlike the real metal; the moments lower it by about 25 meV per atom) and fcc Ag (space group Fm-3m).", "Magnetism: no moments. No lower state came from starting with parallel spins.", "Band gap (r²SCAN+rVV10): none, so it is a metal. The density of states at the Fermi level, averaged over about 0.1 eV, is 0.32 per eV per atom."]}, "run_times": {"this_calculation": ["r²SCAN+rVV10 single point, 4 runs (3 atoms): from 6 s (147 k-points, spin-polarised) to 9 s (512 k-points, spin-polarised, light settings) on 4 vCPUs, summing to 29 s.", "r²SCAN+rVV10 relaxation (3 atoms, 600 k-points, 5 steps): 8 s on 4 vCPUs (AMD EPYC).", "r²SCAN+rVV10 relaxation (3 atoms, 3,888 k-points, 5 steps): 12 s on 16 vCPUs (AMD EPYC).", "r²SCAN+rVV10 single point with band energies (3 atoms, 864 k-points, bands at 336 k-points): 10 s on 4 vCPUs (AMD EPYC).", "Together these used 6.3 vCPU-minutes."]}}